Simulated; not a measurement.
{"formula": "TlHgAlCl4", "space_group": "C2/m", "property": "relaxed structure and formation energy", "method": {"name": "r²SCAN+rVV10", "program": "our DFT code"}, "notes": ["A learned potential took the relaxation's first steps, and DFT finished it. No distortion of lower symmetry was looked for, except any that an order of spins or orbitals brings, so the crystal may be unstable against one.", "The values with spin–orbit coupling rest on a further run, with no atom moved. All the others leave it out. In our tests on six compounds, our DFT code and VASP differed by 0.01 eV per atom on average in the coupling's effect on the formation energy.", "The hull is built from a list of measured and predicted phases of these elements, in the same method. Most of those were relaxed by a learned potential and then loosely by DFT, which in a few left the potential's cell as it was.", "Without spin–orbit coupling, which lowers free atoms of Tl, Pb, Bi and Po, the cohesive energy is too high.", "A label such as Cl1 counts that element's sites, in the structure's order.", "Our list of phases has no other structure of this formula, so none was compared.", "Without spin–orbit coupling, the gap in r²SCAN+rVV10 of a halide of Tl or Pb is typically about 10% too narrow.", "With spin–orbit coupling a gap in r²SCAN+rVV10 is usually too narrow, so it needn't be nearer the real one than the gap without."], "values": {"formation_energy_eV_per_atom": -1.37, "energy_above_hull_meV_per_atom": 92, "cohesive_energy_eV_per_atom": 3.1, "band_gap_eV": 3.58, "gap_is_direct": false, "least_direct_gap_eV": 3.69, "density_g_per_cm3": 4.03, "volume_Å3_per_atom": 33.8, "magnetic_order": "none", "formation_energy_with_spin_orbit_eV_per_atom": -1.331, "band_gap_with_spin_orbit_eV": 3.33, "least_direct_gap_with_spin_orbit_eV": 3.43, "dimensions_of_bonding": 3, "is_polar": false, "nearest_neighbours_Å": {"Al–Cl": 2.14, "Tl–Cl": 3.26, "Tl–Hg": 3.31}, "neighbours": {"Tl": "7 Cl at 3.26 to 3.36 Å and 1 Hg at 3.31 Å", "Hg": "1 Tl at 3.31 Å and 1 Hg at 3.35 Å (Tl–Hg–Hg 89°)", "Al": "4 Cl (2 at 2.14 and 2 at 2.15 Å) [AlCl₄ tetrahedron]", "Cl1": "1 Al at 2.14 Å and 2 Tl at 3.28 and 3.36 Å", "Cl2": "1 Al at 2.14 Å and 1 Tl at 3.33 Å (Al–Cl–Tl 95°)", "Cl3": "1 Al at 2.15 Å and 2 Tl at 3.26 and 3.35 Å"}, "lowest_mixture_of_other_formulas": [{"formula": "TlAlCl4", "space_group": "P2_1/c", "share_of_atoms": 0.857, "formation_energy_eV_per_atom": -1.705, "structure_is_by_analogy": true}, {"formula": "Hg", "share_of_atoms": 0.143}], "energy_above_that_mixture_meV_per_atom": 92}, "structure": {"cell": {"a": 13.936, "b": 9.124, "c": 8.211, "beta": 114.98}, "sites": [["Tl", "4i", 0.2082, 0, 0.2921], ["Hg", "4i", 0.4417, 0, 0.6416], ["Al", "4i", 0.1781, 0, 0.7712], ["Cl", "4i", 0.0503, 0, 0.8503], ["Cl", "4i", 0.323, 0, 0.0098], ["Cl", "8j", 0.1665, 0.1879, 0.6062]], "relaxed_in": "r²SCAN+rVV10", "before_relaxation": {"source": "a calculated one from the Alexandria database", "space_group": "C2/m", "cell": {"a": 14.902, "b": 9.586, "c": 8.328, "beta": 114.52}, "sites": [["Tl", "4i", 0.2037, 0, 0.295], ["Hg", "4i", 0.4365, 0, 0.6342], ["Al", "4i", 0.1839, 0, 0.7849], ["Cl", "4i", 0.06, 0, 0.8555], ["Cl", "4i", 0.3165, 0, 0.0258], ["Cl", "8j", 0.179, 0.1806, 0.6249]]}}, "notes_on_the_results": {"notes": ["Through its 7 Cl, Tl shares edges with 3 Tl and 2 Al, and corners with 3 Al. Through its 4 Cl, Al shares edges with 2 Tl, and corners with 3 Tl. That count leaves out Hg.", "The formation energy is relative to hcp Tl, solid Hg, fcc Al and Cl₂ molecules.", "No moments survive from a start with parallel spins.", "The band gap is indirect, from a point near k = (0, 0.58, 0) to a point near k = (0.8, 0, −0.6). The least direct gap lies at a point near k = (0.72, 0, 0.29). Here k is in the reciprocal axes of the conventional cell."], "on_the_method": {"known_error": "On compounds with a large volume per atom in our tests, it missed measured formation enthalpies by 0.06 eV per atom and volumes by 1.7% on average. Its competing phases and elements may have used any of our builds. Put on one zero, their energies agreed within 0.13 meV per atom in nine of ten, but about one magnetic run in fifty ended in another state."}}, "run_times": {"relaxation_and_ground_state": ["The learned potential PET-MAD, first guess at the structure, which DFT may not use (14 atoms): 13 s on 4 vCPUs (Intel Xeon).", "Our DFT code, r²SCAN+rVV10 single point (14 atoms, 24 k-points, spin-polarised): 7 s on 16 vCPUs (Intel Xeon).", "Our DFT code, r²SCAN+rVV10 single point (14 atoms, 18 k-points): 18 s on 4 vCPUs (Intel Xeon).", "Our DFT code, r²SCAN+rVV10 relaxation, 2 runs (14 atoms): 10 s (24 k-points, 8 steps) and 12 s (80 k-points, 2 steps) on 16 vCPUs (Intel Xeon).", "Our DFT code, r²SCAN+rVV10 single point with band energies, 3 runs (14 atoms, 24 k-points): from 6 s (bands at 51 k-points) to 16 s (bands at 75 k-points) on 16 vCPUs, summing to 33 s.", "Our DFT code, r²SCAN+rVV10+SOC single point with band energies, 2 runs (14 atoms, 18 k-points): 7 s (with a search for the band edges over many further k-points) and 18 s (bands at 14 k-points) on 16 vCPUs.", "Together these used 25 vCPU-minutes."]}}